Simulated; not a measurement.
{"formula": "Na2Co(CO3)2", "space_group": "P-1", "property": "Bader charges", "method": {"name": "r²SCAN+U (U = 2.3 eV on Co), with Bader's analysis of the density", "program": "our DFT code", "known_error": "In our tests on over 100 crystals, our DFT code's and VASP's mean charges of an element differed by 0.01 e in the median, and by about 0.3 e at most, in perchlorates, where our DFT code's match a calculation with all the electrons."}, "notes": ["A Bader charge is not an oxidation state: in a salt it's usually smaller, and in an alloy it also counts how the atoms share the space.", "Our own script averages the atoms' charges, and gives any maximum of the density on a bond between two like atoms of a non-metal or metalloid to those atoms.", "The remaining notes are on the crystal's structure and ground state.", "The crystal's structure is within 0.1 Å of space group R-3.", "In our tests on oxides, the gap in r²SCAN with a U missed measured ones by 0.5 eV on average, and was about as often too wide as too narrow.", "r²SCAN+U can choose the wrong magnetic order, or give one to a crystal that really has none.", "With a U, an order of the d orbitals can distort a crystal far more than it really does."], "structure": {"cell": {"a": 4.921, "b": 4.924, "c": 6.124, "alpha": 66.76, "beta": 66.67, "gamma": 60.18}, "sites": [["Na", "2i", 0.1938, 0.1939, 0.4183], ["Co", "1a", 0, 0, 0], ["C", "2i", 0.4099, 0.4112, 0.7706], ["O", "2i", 0.187, 0.3508, 0.7648], ["O", "2i", 0.3013, 0.8105, 0.2347], ["O", "2i", 0.3498, 0.6997, 0.7652]], "relaxed_in": "r²SCAN+U (U = 2.3 eV on Co)", "starting_structure": "a calculated one, made by putting other elements into a structure from the Materials Project or the Crystallography Open Database and relaxing it with the learned potential PET-OMat"}, "values": {"mean_charges_e": {"Na": 0.89, "Co": 1.5, "C": 2.36, "O": -1.33}, "mean_basin_volumes_Å3": {"Na": 8.1, "Co": 9.3, "C": 3.1, "O": 13.8}}, "ground_state": {"method": "r²SCAN+U", "program": "our DFT code", "energy_above_hull_meV_per_atom": 3, "magnetic_order": "antiferromagnetic"}, "notes_on_the_results": {"notes": ["The remaining notes are on the crystal's structure and ground state.", "The crystal's relaxation began in space group R-3 with 11 atoms in the primitive cell, and didn't keep that symmetry."]}, "run_times": {"this_property": ["Our DFT code, r²SCAN+U single point with Bader charges (22 atoms, 168 k-points, spin-polarised): 32 s on 16 vCPUs (AMD EPYC)."]}}